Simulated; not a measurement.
{"formula": "Zr2Ir4GaSi3", "space_group": "P-4m2", "property": "relaxed structure and formation energy", "method": {"name": "r²SCAN", "program": "our DFT code", "known_error": "On alloys and other crystals with few anions or none in our tests, it missed measured formation enthalpies by 0.05 eV per atom and volumes by 1.5% on average. Its competing phases and elements may have used any of our builds. Put on one zero, their energies agreed within 0.13 meV per atom in nine of ten, but about one magnetic run in fifty ended in another state."}, "notes": ["A learned potential took the relaxation's first steps, and DFT finished it. No distortion of lower symmetry was looked for, except any that an order of spins or orbitals brings, so the crystal may be unstable against one.", "The values with spin–orbit coupling rest on a further run, with no atom moved. All the others leave it out. In our tests on six compounds, our DFT code and VASP differed by 0.01 eV per atom on average in the coupling's effect on the formation energy.", "The hull is built from a list of measured and predicted phases of these elements, in the same method. Most of those were relaxed by a learned potential and then loosely by DFT, which in a few left the potential's cell as it was.", "In our tests the cohesive energies of 22 transition metals missed by 0.4 eV per atom on average, and a compound carries its elements' errors in proportion.", "The states at the Fermi level are averaged over about 0.1 eV.", "A label such as Ir1 counts that element's sites, in the structure's order.", "Our list of phases has no other structure of this formula, so none was compared."], "values": {"formation_energy_eV_per_atom": -0.925, "energy_above_hull_meV_per_atom": 66, "cohesive_energy_eV_per_atom": 6.6, "band_gap_eV": 0.0, "states_at_fermi_level_per_eV_per_atom": 0.5, "unenhanced_sommerfeld_coefficient_mJ_per_K2_per_mol_of_atoms": 1.17, "density_g_per_cm3": 11.49, "volume_Å3_per_atom": 15.97, "magnetic_order": "none", "formation_energy_with_spin_orbit_eV_per_atom": -0.912, "band_gap_with_spin_orbit_eV": 0.0, "states_at_fermi_level_with_spin_orbit_per_eV_per_atom": 0.5, "dimensions_of_bonding": 3, "is_polar": false, "nearest_neighbours_Å": {"Ir–Si": 2.27, "Ir–Ga": 2.43, "Zr–Ir": 3.05}, "neighbours": {"Zr": "8 Ir (4 at 3.05 and 4 at 3.18 Å), 6 Si (4 at 3.08 and 2 at 3.18 Å) and 2 Ga at 3.18 Å", "Ir1 and Ir2": "4 Si at 2.39 Å, 4 Ir at 2.85 Å and 4 Zr at 3.18 Å [distorted cuboctahedron]", "Ir3": "3 Si (1 at 2.27 and 2 at 2.43 Å), 2 Ga at 2.43 Å and 4 Zr at 3.05 Å", "Ga": "4 Ir at 2.43 Å, 4 Si at 2.85 Å and 4 Zr at 3.18 Å [distorted cuboctahedron]", "Si1": "4 Ir at 2.43 Å, 4 Ga at 2.85 Å and 4 Zr at 3.18 Å [distorted cuboctahedron]", "Si2": "5 Ir (1 at 2.27 and 4 at 2.39 Å) and 4 Zr at 3.08 Å"}, "shortest_distances_of_other_pairs_Å": {"Si–Si": 3.85}, "lowest_mixture_of_other_formulas": [{"formula": "Zr4Ir7Si6", "space_group": "Im-3m", "share_of_atoms": 0.85, "formation_energy_eV_per_atom": -1.078, "structure_is_from": "Alexandria"}, {"formula": "IrGa2", "space_group": "Cmcm", "share_of_atoms": 0.15, "formation_energy_eV_per_atom": -0.499, "structure_is_from": "the Materials Project"}], "energy_above_that_mixture_meV_per_atom": 66}, "structure": {"cell": {"a": 4.025, "c": 9.861}, "sites": [["Zr", "2g", 0, 0.5, 0.2503], ["Ir", "1a", 0, 0, 0], ["Ir", "1b", 0.5, 0.5, 0], ["Ir", "2g", 0, 0.5, 0.638], ["Ga", "1c", 0.5, 0.5, 0.5], ["Si", "1d", 0, 0, 0.5], ["Si", "2g", 0, 0.5, 0.8684]], "relaxed_in": "r²SCAN", "before_relaxation": {"source": "a calculated one from the Alexandria database", "space_group": "P-4m2", "cell": {"a": 4.047, "c": 9.954}, "sites": [["Zr", "2g", 0, 0.5, 0.2463], ["Ir", "1a", 0, 0, 0], ["Ir", "1b", 0.5, 0.5, 0], ["Ir", "2g", 0, 0.5, 0.6379], ["Ga", "1c", 0.5, 0.5, 0.5], ["Si", "1d", 0, 0, 0.5], ["Si", "2g", 0, 0.5, 0.8676]]}}, "notes_on_the_results": {"notes": ["The formation energy is relative to ω-Zr (lower in r²SCAN than its usual form), fcc Ir, α-Ga and diamond Si.", "No lower state came from starting with parallel or opposed spins."]}, "run_times": {"relaxation_and_ground_state": ["The learned potential PET-MAD, first guess at the structure, which DFT may not use (10 atoms): 9 s on 4 vCPUs (AMD EPYC).", "Our DFT code, r²SCAN single point, 10 runs: from 7 s (10 atoms, 64 k-points, spin-polarised) to 41 s (20 atoms, 98 k-points, spin-polarised, light settings) on 4 vCPUs (AMD EPYC), summing to 3.5 min.", "Our DFT code, r²SCAN single point, 2 runs (20 atoms, 108 k-points, spin-polarised, light settings): 21 to 28 s each on 16 vCPUs (AMD EPYC).", "Our DFT code, r²SCAN relaxation (10 atoms, 256 k-points, 6 steps): 13 s on 16 vCPUs (AMD EPYC).", "Our DFT code, r²SCAN single point with band energies (10 atoms, 294 k-points, bands at 148 k-points): 14 s on 16 vCPUs (AMD EPYC).", "Our DFT code, r²SCAN single point with density of states (10 atoms, 147 k-points, 1,176-point k-mesh for the density of states): 16 s on 4 vCPUs (AMD EPYC).", "Our DFT code, r²SCAN+SOC single point with density of states (10 atoms, 147 k-points, 1,176-point k-mesh for the density of states): 34 s on 16 vCPUs (AMD EPYC).", "Together these used 45 vCPU-minutes."]}}